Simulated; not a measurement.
{"series": "CH3C(O)2CHC(CH2)O* → CH3C(O)2CHC(CH)O* + H*, on the clean faces of conductors", "what_changes": "the face", "about": "These values are gathered from the members' own records, and the series may have further members that aren't given here. A pair of members is compared in the methods that have both. The methods disagree on it if two put it in opposite orders, each by more than any stated margin, and it's otherwise too close to tell if one is within that margin. Signs are counted likewise. A percentage is null where the mean size is within the margin. Agreement between methods doesn't show that they're right.", "quantities": [{"quantity": "the reaction's energy, in eV", "methods_and_checks": ["Plane-wave PAW DFT. rev-vdW-DF2 made the structures and vibrations, from starts that learned potentials proposed, and r²SCAN+rVV10, optB88-vdW and RPBE are single points on those structures. optB88-vdW is close kin to rev-vdW-DF2, so their agreement shows little, and RPBE has no dispersion, so it binds large fragments too weakly. A star marks what is adsorbed. Each fragment is alone in its cell on a clean face, where a film that grows is crowded and rough. Energies are electronic, with no zero-point energy unless they say so. Against 9 binding energies of H, O and small molecules on Ru, Rh and Ir, derived from measurements, the mean absolute error was 0.33 eV (29% of the mean size) in rev-vdW-DF2, 0.49 (43%) in r²SCAN+rVV10, 0.33 (29%) in optB88-vdW and 0.29 (25%) in RPBE. In rev-vdW-DF2, all of them were too strong. RPBE's error is mostly that of NH₃ and two alkanes, which it binds too weakly or not at all. In rev-vdW-DF2, 7 differences between them of over 0.2 eV (0.61 on average) were 25% off, and 100% had the right sign. So rev-vdW-DF2 missed our pass mark (0.2 eV and 25%, with differences under 50% off and 85% right in sign). Trends between faces are barely tested. No measured case had a halogen, a precursor or a large ligand, or was on Mo or a compound."], "members": [{"member": "Ir(100)", "rev-vdW-DF2": -0.01, "r²SCAN+rVV10": -0.03, "optB88-vdW": 0.07, "RPBE": -0.02}, {"member": "Mo(110)", "rev-vdW-DF2": -0.25, "r²SCAN+rVV10": -0.2, "optB88-vdW": -0.18, "RPBE": -0.23}, {"member": "Rh(100)", "rev-vdW-DF2": 0.29, "r²SCAN+rVV10": 0.3, "optB88-vdW": 0.36, "RPBE": 0.29}, {"member": "Ru(10-11)", "rev-vdW-DF2": 0.06, "r²SCAN+rVV10": 0.01, "optB88-vdW": 0.23, "RPBE": 0.32}, {"member": "Ru(10-15)", "rev-vdW-DF2": 0.42, "r²SCAN+rVV10": 0.45, "optB88-vdW": 0.48, "RPBE": 0.32}], "agreement": {"margin": 0.05, "all methods but RPBE": {"on_each_member's_sign": {"agree": 3, "disagree": 0, "too_close_to_tell": 2}, "on_each_pair's_order": {"agree": 9, "disagree": 0, "too_close_to_tell": 1}}, "all methods": {"on_each_member's_sign": {"agree": 3, "disagree": 0, "too_close_to_tell": 2}, "on_each_pair's_order": {"agree": 6, "disagree": 0, "too_close_to_tell": 4}}, "r²SCAN+rVV10 against rev-vdW-DF2": {"on_each_member's_sign": {"agree": 3, "disagree": 0, "too_close_to_tell": 2}, "on_each_pair's_order": {"agree": 9, "disagree": 0, "too_close_to_tell": 1}, "mean_difference": 0.004, "mean_absolute_difference_as_percent_of_the_mean_size": 15.5, "mean_absolute_difference_in_changes_between_members_as_percent_of_their_mean_size": 15.2}, "optB88-vdW against rev-vdW-DF2": {"on_each_member's_sign": {"agree": 4, "disagree": 0, "too_close_to_tell": 1}, "on_each_pair's_order": {"agree": 10, "disagree": 0}, "mean_difference": 0.09, "mean_absolute_difference_as_percent_of_the_mean_size": 43.7, "mean_absolute_difference_in_changes_between_members_as_percent_of_their_mean_size": 14.0}, "RPBE against rev-vdW-DF2": {"on_each_member's_sign": {"agree": 4, "disagree": 0, "too_close_to_tell": 1}, "on_each_pair's_order": {"agree": 7, "disagree": 0, "too_close_to_tell": 3}, "mean_difference": 0.034, "mean_absolute_difference_as_percent_of_the_mean_size": 37.9, "mean_absolute_difference_in_changes_between_members_as_percent_of_their_mean_size": 45.7}}}, {"quantity": "the barrier, as the rise from the reactants to the highest of them, the top and the products, in eV", "methods_and_checks": ["Plane-wave PAW DFT. rev-vdW-DF2 made the structures and vibrations, from starts that learned potentials proposed, and r²SCAN+rVV10, optB88-vdW and RPBE are single points on those structures. optB88-vdW is close kin to rev-vdW-DF2, so their agreement shows little, and RPBE has no dispersion, so it binds large fragments too weakly. A star marks what is adsorbed. Each fragment is alone in its cell on a clean face, where a film that grows is crowded and rough. Energies are electronic, with no zero-point energy unless they say so. Against 15 barriers of small molecules on Ru, Rh, Ir and NiAl, derived from measurements (three are those of functionals that match molecular beams, one of them RPBE), the mean absolute error was 0.41 eV (46% of the mean size) in rev-vdW-DF2, 0.50 (55%) in r²SCAN+rVV10, 0.35 (39%) in optB88-vdW and 0.16 (18%) in RPBE. On average rev-vdW-DF2 put the 7 from the gas 0.56 eV (77%) too low, the 5 splittings on the surface 0.29 eV (31%) too low and the 3 recombinations 0.28 eV (22%) too high. In rev-vdW-DF2, 29 differences between them of over 0.2 eV (0.87 on average) were 58% off, and 86% had the right sign. So rev-vdW-DF2 missed our pass mark (0.2 eV and 25%, with differences under 50% off and 85% right in sign). RPBE met it. Trends between faces are barely tested. No measured case had a halogen, a precursor or a large ligand, or was on Mo or a silicide."], "members": [{"member": "Ir(100)", "rev-vdW-DF2": 0.65, "r²SCAN+rVV10": 0.68, "optB88-vdW": 0.74, "RPBE": 0.65}, {"member": "Mo(110)", "rev-vdW-DF2": 0.72, "r²SCAN+rVV10": 0.77, "optB88-vdW": 0.79, "RPBE": 0.77}, {"member": "Rh(100)", "rev-vdW-DF2": 0.8, "r²SCAN+rVV10": 0.85, "optB88-vdW": 0.89, "RPBE": 0.81}, {"member": "Ru(10-11)", "rev-vdW-DF2": 0.85, "r²SCAN+rVV10": 0.88, "optB88-vdW": 0.99, "RPBE": 1.07}, {"member": "Ru(10-15)", "rev-vdW-DF2": 1.08, "r²SCAN+rVV10": 1.11, "optB88-vdW": 1.21, "RPBE": 1.14}], "agreement": {"margin": 0.05, "all methods but RPBE": {"on_each_member's_sign": {"agree": 5, "disagree": 0}, "on_each_pair's_order": {"agree": 8, "disagree": 0, "too_close_to_tell": 2}}, "all methods": {"on_each_member's_sign": {"agree": 5, "disagree": 0}, "on_each_pair's_order": {"agree": 7, "disagree": 0, "too_close_to_tell": 3}}, "r²SCAN+rVV10 against rev-vdW-DF2": {"on_each_member's_sign": {"agree": 5, "disagree": 0}, "on_each_pair's_order": {"agree": 9, "disagree": 0, "too_close_to_tell": 1}, "mean_difference": 0.038, "mean_absolute_difference_as_percent_of_the_mean_size": 4.6, "mean_absolute_difference_in_changes_between_members_as_percent_of_their_mean_size": 6.1}, "optB88-vdW against rev-vdW-DF2": {"on_each_member's_sign": {"agree": 5, "disagree": 0}, "on_each_pair's_order": {"agree": 8, "disagree": 0, "too_close_to_tell": 2}, "mean_difference": 0.104, "mean_absolute_difference_as_percent_of_the_mean_size": 12.7, "mean_absolute_difference_in_changes_between_members_as_percent_of_their_mean_size": 18.2}, "RPBE against rev-vdW-DF2": {"on_each_member's_sign": {"agree": 5, "disagree": 0}, "on_each_pair's_order": {"agree": 8, "disagree": 0, "too_close_to_tell": 2}, "mean_difference": 0.068, "mean_absolute_difference_as_percent_of_the_mean_size": 8.3, "mean_absolute_difference_in_changes_between_members_as_percent_of_their_mean_size": 49.5}}}]}